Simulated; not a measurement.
{"formula": "Mg4Sb2O", "space_group": "I4/mmm", "property": "infrared spectrum", "method": {"name": "r²SCAN, from the harmonic vibrations at Γ and the Born charges", "program": "dft", "known_error": "In our tests of r²SCAN on 200 measured infrared and Raman lines of 41 crystals, half of the frequencies were within 1.6% and nine in ten within 7%, soft ones worst, but no intensity was compared with a measurement."}, "notes": ["By symmetry, the optical modes are 2A1g + 2Eg, seen in Raman spectra alone; 3A2u + 4Eu, seen in infrared spectra alone; and B2u, seen in neither.", "Only a few kinds of bond are examined in naming a mode's motion, so it may also stretch others.", "The lines are at their harmonic, transverse frequencies. Stability away from Γ wasn't calculated. Intensities are areas, averaged over directions and for a mole of the formula as it's written. A relative one has the largest as 100, and is null where symmetry forbids the line. Brackets give the direction of the field that is absorbed. Only the main shares of the kinetic energy are given.", "The values leave out spin–orbit coupling."], "caution": "Some of these results are doubtful; see the notes after them.", "structure": {"cell": {"a": 4.317, "c": 14.433}, "sites": [["Mg", "4c", 0, 0.5, 0], ["Mg", "4e", 0, 0, 0.1559], ["Sb", "4e", 0, 0, 0.356], ["O", "2a", 0, 0, 0]], "relaxed_in": "r²SCAN", "starting_structure": "a calculated one from the Alexandria database"}, "values": {"infrared_active_lines": 7, "strongest_line_cm-1": 348, "its_intensity_km_per_mol": 1721, "total_intensity_km_per_mol": 5930, "highest_polar_longitudinal_frequency_cm-1": 429, "lines": [{"frequency_cm-1": 91, "symmetry": "Eg", "relative_intensity": null, "raman_active": true, "kinetic_energy": "Sb 86%"}, {"frequency_cm-1": 138, "symmetry": "A1g", "relative_intensity": null, "raman_active": true, "kinetic_energy": "Sb 93%"}, {"frequency_cm-1": 149, "symmetry": "Eu (⊥ c)", "relative_intensity": 91, "raman_active": false, "kinetic_energy": "Mg 76%, Sb 24%"}, {"frequency_cm-1": 164, "symmetry": "Eg", "relative_intensity": null, "raman_active": true, "kinetic_energy": "Mg 86%"}, {"frequency_cm-1": 181, "symmetry": "Eu (⊥ c)", "relative_intensity": 3, "raman_active": false, "kinetic_energy": "Mg 88%"}, {"frequency_cm-1": 190, "symmetry": "A2u (∥ c)", "relative_intensity": 45, "raman_active": false, "kinetic_energy": "Mg 69%, Sb 30%"}, {"frequency_cm-1": 211, "symmetry": "B2u", "relative_intensity": null, "raman_active": false, "kinetic_energy": "Mg 100%"}, {"frequency_cm-1": 222, "symmetry": "A2u (∥ c)", "relative_intensity": 16, "raman_active": false, "kinetic_energy": "Mg 50%, O 48%", "motion": "stretches Mg–O"}, {"frequency_cm-1": 237, "symmetry": "A1g", "relative_intensity": null, "raman_active": true, "kinetic_energy": "Mg 93%"}, {"frequency_cm-1": 295, "symmetry": "Eu (⊥ c)", "relative_intensity": 37, "raman_active": false, "kinetic_energy": "Mg 93%"}, {"frequency_cm-1": 348, "symmetry": "Eu (⊥ c)", "relative_intensity": 100, "raman_active": false, "kinetic_energy": "O 84%, Mg 15%", "motion": "stretches Mg–O"}, {"frequency_cm-1": 372, "symmetry": "A2u (∥ c)", "relative_intensity": 53, "raman_active": false, "kinetic_energy": "Mg 54%, O 46%"}]}, "ground_state": {"method": "r²SCAN", "program": "dft", "energy_above_hull_meV_per_atom": 102, "magnetic_order": "none"}, "notes_on_the_results": {"notes": ["The second strongest line, at 149 cm⁻¹, is 91% as strong as the strongest, so a small error could make them change places.", "The Born charges, as means over directions and each element's atoms, are 2.45 for Mg, −3.09 for Sb and −3.65 for O. A line's dipole needn't follow from the mean Born charges, since their principal values run from 1.41 to 2.85 for Mg.", "The remaining notes are on the crystal's structure and ground state.", "Without spin–orbit coupling, a narrow gap in r²SCAN of a compound of Sb, Te, Hg or Tl can be too wide as well as too narrow."]}, "run_times": {"this_property": ["r²SCAN DFPT Γ-point phonons, permittivity and Born charges with their ground state (7 atoms, 147 k-points, 10×10×10 k-mesh for the density and further k-points of its own for the field's response): 39 s on 16 vCPUs (Intel Xeon)."]}}